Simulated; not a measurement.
{"formula": "TlMgMnBr5", "space_group": "C2/c", "property": "band gap", "method": {"name": "HSE06, without phonons or spin–orbit coupling, but for the values that name the coupling", "program": "dft", "known_error": "In our tests on 44 magnetic insulators of 3d metals, HSE06 missed the measured gap, mostly an edge of absorption, by 0.7 eV on average, and was usually too wide."}, "notes": ["Whether the gap is direct is judged in the zone of the magnetic cell, which is twice as large as the crystal's primitive cell and folds its bands.", "Excitations within a partly filled d shell can absorb light far below this gap.", "That is with the moments along c, and is only an estimate, since a magnet's band edges may be other states in the two methods.", "The remaining notes are on the crystal's structure and ground state.", "r²SCAN+U+rVV10 can choose the wrong magnetic order, or give one to a crystal that really has none."], "caution": "The crystal's structure or ground state is in some doubt; see the notes after the results.", "structure": {"cell": {"a": 8.986, "b": 12.1, "c": 9.633, "beta": 110.46}, "sites": [["Tl", "4e", 0, 0.3448, 0.25], ["Mg", "4a", 0, 0, 0], ["Mn", "4e", 0, 0.6807, 0.25], ["Br", "4e", 0, 0.0763, 0.25], ["Br", "8f", 0.1192, 0.2004, 0.6038], ["Br", "8f", 0.1929, 0.4318, 0.9552]], "relaxed_in": "r²SCAN+U+rVV10 (U = 1.7 eV on Mn)", "starting_structure": "a calculated one from the Alexandria database"}, "values": {"band_gap_eV": 4.7, "gap_type": "indirect, but nearly direct", "least_direct_gap_eV": 4.72, "band_gap_with_spin_orbit_eV": 4.43, "sizes_of_the_largest_moments_within_atomic_spheres_μB": {"Mn": 4.43}}, "ground_state": {"method": "r²SCAN+U+rVV10", "program": "dft", "energy_above_hull_meV_per_atom": 72, "band_gap_eV": 4.15, "band_gap_with_spin_orbit_eV": 3.88, "magnetic_order": "antiferromagnetic"}, "notes_on_the_results": {"notes": ["The gap with spin–orbit coupling is HSE06's, less the 0.27 eV that the coupling takes from the gap in r²SCAN+U+rVV10 on this structure.", "The remaining notes are on the crystal's structure and ground state.", "The ground state's band edges weren't searched for again with spin–orbit coupling, so its gap with that may be too wide."]}, "run_times": {"this_property": ["HSE06 single point with band energies (32 atoms, 6 k-points, bands at 8 k-points, spin-polarised): 65 s on 32 vCPUs (Intel Xeon)."]}}